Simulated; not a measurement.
{"material": "amorphous SiO₂/largely crystalline HfO₂ with an oxide layer of 75% Ra and 25% Y", "family": "dipole layers between amorphous silica and largely crystalline hafnia", "design": {"dopant": "Ra", "codopant": "Y", "share": 25}, "added_cations_1e14_per_cm2": {"Ra": 5.44, "Y": 1.81}, "method": "Learned potentials made this structure. NEP89 quenched the two films, and PET-MAD relaxed them, and then, with every mass set to 25 u, melted the middle of the stack at 5000 K, held it at 3200 K for 4.5 ps, cooled it to 1400 K in 9 ps and then to 100 K, and relaxed it. r²SCAN at 500 eV (PAW, Γ point, dipole correction) then relaxed it for up to 12 steps, towards 0.12 eV/Å. Atoms tagged 0 stayed where the potentials put them, and those tagged 2 moved as one body. The undoped stacks' and crystalline oxides' values were calculated beforehand in the DFT code, with the same PAW files. A threshold shift is the vacuum step of a blank, which is the same stack with a layer of HfO₂, less this stack's.", "check_against_measurements": "This method missed its check: for six elements, differences between mean shifts were 0.32 V off, where 0.25 was allowed and predicting no change gives 0.44. That supports a large change's direction, and not its size. The other quantities are unchecked. No measured shift was compared for Ra. Measured with Y alone, in other stacks: −0.14 V for 0.1 nm of its oxide, and −0.22 V for 0.7 nm (Zheng et al., IEEE Transactions on Electron Devices, 2022).", "limits": "There is no silicon channel, gate metal or fixed charge, and the layer was put at the interface by hand. The potentials have no explicit long-range electrostatics. PET-MAD's energies favour large dipoles more than r²SCAN's do, so it probably exaggerates differences between layers. The slab's free faces can set its gap. The melt's height is fixed by an assumed volume for each oxide, which the added thickness mostly repeats.", "note": "This is one small glass. Its step scatters from glass to glass by 0.6 to 1.2 V, depending on the layer, so only the mean of many is a prediction. A state's shares are as the DFT code divides it among the atoms, and another division would give other shares.", "zero_of_the_shifts": "The blank only adds HfO₂ to HfO₂, which should shift nothing, yet its vacuum step lies 0.26 ± 0.05 V from that of the stack with no layer, for an unknown cause. So the zero of these shifts is unsure by about that much, and those from the blank were mostly more negative than the measured ones.", "threshold_shift_of_all_cells_V": {"mean": -0.952, "standard_error": 0.089, "cells": 128, "mean_from_the_stack_with_no_layer": -0.687}, "r2SCAN": {"vacuum_step_hafnia_less_silica_eV": -0.038, "slab_gap_eV": 3.89, "highest_filled_state_shares": {"O": 0.92, "Si": 0.0, "Hf": 0.03, "Ra": 0.03, "Y": 0.02}, "lowest_empty_state_shares": {"O": 0.65, "Si": 0.09, "Hf": 0.04, "Ra": 0.2, "Y": 0.02}, "threshold_shift_V": -1.802, "largest_force_left_eV_per_angstrom": 0.097, "dopants": {"Ra": {"effective_coordination_number": 5.72, "oxygen_bond_angstrom": 2.774, "share_of_its_oxygens_on_Si": 0.61, "share_of_its_oxygens_on_Hf": 0.43}, "Y": {"effective_coordination_number": 5.79, "oxygen_bond_angstrom": 2.287, "share_of_its_oxygens_on_Si": 0.08, "share_of_its_oxygens_on_Hf": 0.92}}, "Si_O_Si_bridges": 44, "oxygens_on_one_Si": 8, "O_O_bonds": 0}, "structure_from_the_learned_potentials": {"cell_angstrom": [10.5, 10.5, 30.0], "elements": "O Si O Si O O Si Si O Si O Si O O O O Si O O O O Si Si O O O Si O O O O O Si O O O O Si O O O O Si O O Si Si Si O O O Si O O Si O O O O O O Si Si O O O O O Si Si Si Si O Hf O O Hf O O O Hf Hf O O O Hf O Hf O Hf O O Hf O O O O Hf O O O O O Hf Hf O O Hf Hf O O Hf Hf O Hf O O Hf O O O O O O O O Hf O Hf O Hf O O O O O O Hf O O O Hf Hf Hf Ra Y O O O O O O Ra Y Ra Ra O O Ra O Ra", "tags": "00111000011111000101011110011001010101110110101111110011011000000000001111222222211212111121222212111111212122222222212111122221112212121111211111111111111111111", "positions_angstrom": [[10.264, 2.8, 5.425], [2.263, 7.018, 6.969], [7.958, 4.964, 12.146], [7.488, 2.276, 10.544], [2.31, 5.779, 10.844], [3.798, 2.827, 8.214], [10.419, 5.594, 7.465], [8.931, 3.667, 5.934], [3.517, 6.931, 5.966], [5.536, 6.885, 13.068], [4.63, 1.237, 10.075], [4.718, 2.781, 9.577], [10.036, 4.336, 14.573], [5.555, 9.566, 10.972], [2.628, 7.058, 8.55], [5.298, 7.05, 7.79], [6.586, 6.3, 8.382], [7.463, 2.375, 12.124], [7.691, 7.498, 8.447], [6.53, 5.81, 9.93], [1.378, 5.684, 6.786], [1.709, 0.178, 12.577], [4.214, 9.013, 11.703], [9.003, 2.651, 9.929], [0.763, 0.07, 11.173], [4.754, 1.205, 6.273], [3.985, 2.627, 6.61], [7.284, 0.712, 10.115], [1.382, 9.939, 13.91], [5.816, 10.239, 8.244], [1.142, 0.468, 6.055], [3.225, 10.219, 12.024], [9.658, 3.0, 8.495], [4.455, 2.551, 17.081], [2.437, 2.69, 6.062], [8.936, 6.733, 10.588], [10.167, 6.987, 8.241], [7.522, 6.15, 11.203], [4.01, 3.796, 10.598], [6.333, 3.064, 9.634], [7.506, 3.908, 5.148], [3.721, 7.902, 10.684], [5.816, 0.147, 9.793], [3.308, 9.922, 7.365], [1.8, 1.831, 12.811], [5.055, 7.336, 6.203], [0.503, 9.544, 9.944], [9.073, 7.637, 9.241], [4.676, 8.306, 13.108], [2.611, 4.252, 12.774], [9.44, 9.149, 9.674], [3.485, 4.915, 11.601], [1.452, 8.335, 6.461], [1.031, 9.946, 8.462], [2.406, 7.222, 10.101], [4.241, 2.373, 13.846], [5.306, 8.948, 5.979], [1.134, 8.119, 10.458], [5.976, 6.349, 14.483], [5.923, 6.235, 5.337], [10.247, 4.506, 8.647], [1.723, 9.815, 7.04], [6.281, 4.722, 5.909], [6.855, 5.044, 7.398], [4.933, 3.802, 5.981], [8.547, 2.899, 7.316], [9.44, 5.187, 6.244], [0.447, 2.175, 7.91], [0.943, 2.064, 6.34], [4.836, 10.209, 6.938], [2.762, 2.876, 13.663], [0.462, 3.571, 15.669], [2.007, 3.343, 15.037], [0.571, 9.578, 19.383], [0.623, 6.436, 24.789], [0.618, 8.878, 24.851], [9.373, 2.49, 24.428], [2.369, 6.485, 22.83], [4.119, 6.435, 24.788], [2.37, 1.238, 22.846], [2.369, 7.731, 24.42], [5.902, 1.234, 17.268], [7.468, 0.057, 21.138], [9.369, 9.21, 23.037], [9.5, 8.179, 19.466], [5.872, 2.49, 24.428], [4.18, 5.282, 21.139], [5.824, 1.438, 20.725], [3.567, 8.532, 17.632], [2.518, 6.423, 20.728], [5.867, 6.489, 22.83], [7.435, 1.889, 16.182], [0.622, 5.073, 23.312], [2.37, 3.956, 23.031], [7.621, 8.878, 24.852], [0.62, 3.635, 24.847], [7.662, 2.648, 21.037], [9.37, 7.734, 24.421], [9.325, 2.781, 18.902], [0.593, 2.758, 20.878], [5.944, 8.156, 19.176], [9.287, 5.32, 19.152], [4.146, 2.58, 20.656], [9.246, 6.584, 20.716], [4.12, 10.324, 23.328], [2.133, 2.707, 18.922], [9.373, 6.486, 22.834], [0.632, 4.05, 19.17], [7.621, 10.326, 23.331], [5.872, 3.96, 23.033], [7.622, 1.193, 24.805], [2.371, 2.488, 24.429], [0.62, 10.325, 23.329], [9.374, 3.956, 23.029], [7.624, 5.072, 23.31], [0.624, 1.191, 24.805], [4.118, 8.876, 24.849], [9.418, 1.635, 20.808], [4.122, 1.19, 24.804], [2.419, 0.095, 19.218], [7.575, 7.754, 20.988], [0.612, 5.537, 21.06], [0.628, 0.156, 21.177], [5.871, 9.214, 23.041], [7.624, 3.635, 24.843], [5.871, 1.242, 22.846], [5.87, 7.732, 24.42], [2.34, 5.349, 18.998], [7.672, 9.29, 19.566], [5.486, 0.188, 19.092], [4.12, 5.072, 23.312], [2.369, 9.211, 23.038], [7.63, 5.275, 21.166], [9.371, 1.237, 22.848], [0.393, 9.79, 17.419], [7.618, 6.438, 24.783], [6.045, 5.281, 19.08], [2.386, 1.535, 20.675], [1.742, 7.997, 19.718], [4.105, 0.086, 21.217], [4.12, 3.633, 24.845], [7.661, 4.01, 19.524], [4.014, 9.235, 19.462], [5.852, 6.63, 20.653], [10.422, 4.222, 11.902], [4.158, 3.815, 18.845], [4.653, 5.768, 12.268], [7.544, 9.936, 17.597], [0.008, 2.061, 15.984], [5.157, 10.476, 15.916], [4.101, 7.76, 20.826], [9.307, 0.24, 19.372], [6.049, 0.627, 13.574], [9.196, 0.942, 17.257], [1.41, 7.137, 16.953], [7.353, 4.048, 14.559], [0.617, 4.412, 17.065], [6.298, 2.592, 18.956], [5.879, 8.048, 16.569], [6.78, 7.297, 12.094], [2.471, 0.697, 16.328]]}, "structure_after_r2SCAN": {"cell_angstrom": [10.5, 10.5, 30.0], "elements": "O Si O Si O O Si Si O Si O Si O O O O Si O O O O Si Si O O O Si O O O O O Si O O O O Si O O O O Si O O Si Si Si O O O Si O O Si O O O O O O Si Si O O O O O Si Si Si Si O Hf O O Hf O O O Hf Hf O O O Hf O Hf O Hf O O Hf O O O O Hf O O O O O Hf Hf O O Hf Hf O O Hf Hf O Hf O O Hf O O O O O O O O Hf O Hf O Hf O O O O O O Hf O O O Hf Hf Hf Ra Y O O O O O O Ra Y Ra Ra O O Ra O Ra", "tags": "00111000011111000101011110011001010101110110101111110011011000000000001111222222211212111121222212111111212122222222212111122221112212121111211111111111111111111", "positions_angstrom": [[10.264, 2.8, 5.425], [2.263, 7.018, 6.969], [7.879, 4.853, 12.072], [7.472, 2.241, 10.564], [2.258, 5.741, 10.857], [3.798, 2.827, 8.214], [10.419, 5.594, 7.465], [8.931, 3.667, 5.934], [3.517, 6.931, 5.966], [5.501, 6.797, 13.014], [4.597, 1.189, 10.058], [4.666, 2.748, 9.623], [9.829, 4.058, 14.578], [5.552, 9.536, 10.97], [2.628, 7.058, 8.55], [5.298, 7.05, 7.79], [6.586, 6.3, 8.382], [7.474, 2.25, 12.141], [7.691, 7.498, 8.447], [6.507, 5.783, 9.901], [1.378, 5.684, 6.786], [1.691, 0.154, 12.504], [4.208, 8.966, 11.689], [8.975, 2.639, 9.91], [0.779, 0.101, 11.091], [4.754, 1.205, 6.273], [3.985, 2.627, 6.61], [7.276, 0.702, 10.062], [1.226, 9.852, 13.754], [5.816, 10.239, 8.244], [1.142, 0.468, 6.055], [3.222, 10.17, 12.025], [9.658, 3.0, 8.495], [3.992, 2.168, 17.142], [2.437, 2.69, 6.062], [8.916, 6.693, 10.583], [10.167, 6.987, 8.241], [7.506, 6.083, 11.181], [3.867, 3.689, 10.648], [6.275, 3.054, 9.716], [7.506, 3.908, 5.148], [3.708, 7.874, 10.656], [5.808, 0.125, 9.803], [3.308, 9.922, 7.365], [1.819, 1.784, 12.766], [5.055, 7.336, 6.203], [0.491, 9.526, 9.93], [9.067, 7.613, 9.26], [4.652, 8.226, 13.08], [2.534, 4.231, 12.879], [9.433, 9.13, 9.669], [3.386, 4.841, 11.653], [1.452, 8.335, 6.461], [1.031, 9.946, 8.462], [2.385, 7.178, 10.112], [4.205, 2.413, 13.921], [5.306, 8.948, 5.979], [1.127, 8.107, 10.445], [5.9, 6.239, 14.425], [5.923, 6.235, 5.337], [10.247, 4.506, 8.647], [1.723, 9.815, 7.04], [6.281, 4.722, 5.909], [6.855, 5.044, 7.398], [4.933, 3.802, 5.981], [8.547, 2.899, 7.316], [9.44, 5.187, 6.244], [0.447, 2.175, 7.91], [0.943, 2.064, 6.34], [4.836, 10.209, 6.938], [2.69, 2.809, 13.744], [0.197, 3.245, 15.671], [1.775, 3.09, 15.07], [0.124, 9.247, 19.334], [0.161, 6.097, 24.765], [0.156, 8.539, 24.826], [8.91, 2.151, 24.404], [1.907, 6.146, 22.806], [3.656, 6.096, 24.763], [1.908, 0.898, 22.822], [1.907, 7.392, 24.395], [5.503, 0.913, 17.237], [7.021, -0.289, 21.114], [8.907, 8.871, 23.013], [9.054, 7.85, 19.464], [5.41, 2.151, 24.404], [3.724, 4.942, 21.122], [5.374, 1.085, 20.695], [3.104, 8.215, 17.608], [2.061, 6.09, 20.699], [5.404, 6.15, 22.805], [7.044, 1.599, 16.145], [0.16, 4.733, 23.288], [1.908, 3.616, 23.007], [7.159, 8.539, 24.828], [0.158, 3.295, 24.822], [7.219, 2.314, 21.042], [8.908, 7.394, 24.396], [8.892, 2.454, 18.897], [0.136, 2.421, 20.886], [5.501, 7.814, 19.153], [8.82, 4.999, 19.121], [3.703, 2.224, 20.652], [8.791, 6.247, 20.685], [3.658, 9.985, 23.304], [1.687, 2.374, 18.954], [8.911, 6.146, 22.809], [0.199, 3.71, 19.161], [7.159, 9.987, 23.306], [5.41, 3.621, 23.009], [7.159, 0.853, 24.781], [1.908, 2.148, 24.404], [0.158, 9.985, 23.305], [8.912, 3.617, 23.005], [7.161, 4.733, 23.286], [0.161, 0.852, 24.781], [3.656, 8.537, 24.824], [8.97, 1.292, 20.788], [3.659, 0.851, 24.78], [1.962, -0.243, 19.211], [7.122, 7.41, 20.959], [0.152, 5.191, 21.044], [0.164, -0.191, 21.162], [5.409, 8.875, 23.017], [7.162, 3.296, 24.819], [5.409, 0.902, 22.822], [5.407, 7.393, 24.395], [1.91, 5.021, 18.985], [7.228, 8.955, 19.527], [5.044, -0.159, 19.059], [3.658, 4.732, 23.287], [1.907, 8.871, 23.013], [7.177, 4.939, 21.151], [8.909, 0.898, 22.823], [-0.081, 9.459, 17.386], [7.156, 6.098, 24.759], [5.604, 4.937, 19.049], [1.937, 1.187, 20.659], [1.271, 7.649, 19.694], [3.657, -0.263, 21.201], [3.657, 3.294, 24.82], [7.214, 3.669, 19.52], [3.567, 8.892, 19.412], [5.397, 6.295, 20.608], [10.332, 4.024, 12.015], [3.712, 3.463, 18.84], [4.608, 5.701, 12.196], [7.132, 9.643, 17.577], [-0.303, 1.74, 15.951], [4.784, 10.212, 15.858], [3.644, 7.41, 20.774], [8.869, -0.082, 19.342], [5.925, 0.475, 13.668], [8.806, 0.656, 17.221], [0.973, 6.774, 16.992], [7.108, 3.842, 14.447], [0.247, 4.061, 17.088], [5.872, 2.246, 18.96], [5.431, 7.785, 16.513], [6.756, 7.221, 12.068], [2.088, 0.285, 16.255]]}, "run_times": ["melt and quench of 2 cells with the learned potential PET-MAD, 64 runs (161 atoms): 4,298 to 8,013 s each on 4 vCPUs (AMD EPYC).", "r²SCAN relaxation, 128 runs (161 atoms): 317 to 2,439 s each on 16 vCPUs (AMD EPYC, Intel Xeon).", "HSE06 single point, 4 runs (161 atoms): 705 to 939 s each on 16 vCPUs (AMD EPYC, Intel Xeon)."]}